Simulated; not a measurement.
{"formula": "HgZn3S4", "space_group": "P-43m", "property": "large polarons", "method": {"name": "r²SCAN, by Fröhlich's model and Feynman's solution of it, from the band masses, the Born charges and the vibrations at Γ", "program": "dft", "known_error": "In our tests on six simple semiconductors and halides, the electrons' coupling lay within 20% of the value that follows from measurements in five (listed by Devreese, arXiv:cond-mat/0004497) and was half of it in CuCl (whose measured phonon we took from memory), and holes, edges of d or f bands and compounds of Pb, Bi or Po weren't tested."}, "notes": ["Spin–orbit coupling is left out. Where an edge is made of the levels of Hg, other than s levels, it can change that carrier's mass severalfold, and the other values change with the mass.", "Masses are in electron masses, at the polar phonons' energy from each band edge, and α is the Fröhlich coupling. The model leaves out short-range forces, which can trap a carrier whatever its α.", "The remaining notes are on the crystal's structure and ground state.", "The gap in r²SCAN is typically 20 to 30% too narrow, by our tests."], "values": {"electron_frohlich_coupling": 0.608, "electron_polaron_binding_meV": 20, "electron_polaron_mass_m_e": 0.18, "hole_frohlich_coupling": 1.41, "hole_polaron_binding_meV": 46, "hole_polaron_mass_m_e": 1.3, "mean_longitudinal_polar_phonon_meV": 32}, "structure": {"cell": {"a": 5.52}, "sites": [["Hg", "1a", 0, 0, 0], ["Zn", "3c", 0, 0.5, 0.5], ["S", "4e", 0.2644, 0.2644, 0.2644]], "relaxed_in": "r²SCAN", "starting_structure": "a calculated one from the Alexandria database"}, "ground_state": {"method": "r²SCAN", "program": "dft", "energy_above_hull_meV_per_atom": 25, "magnetic_order": "none"}, "notes_on_the_results": {"notes": ["ε∞ is 6.12 and ε₀ is 10.8, and 1/ε∞ − 1/ε₀, as a mean over directions, is 0.0704. The longitudinal polar modes that screen most lie between 23 and 40 meV.", "Electrons, at Γ: the conductivity mass is 0.16, and α uses ⟨√m⟩² = 0.16. Summed over the polar modes, α is 0.61, and with a mean phonon of 32 meV the length √(ħ/2mω) is 27.2 Å. The polaron is bound by 19.5 meV, and its mass is 0.18.", "Holes, at Γ: the conductivity mass is 0.96, and α uses ⟨√m⟩² = 0.88, over 3 bands. Summed over the polar modes, α is 1.41, and with a mean phonon of 32 meV the length √(ħ/2mω) is 11.7 Å. The polaron is bound by 45.9 meV, and its mass is 1.3. By direction and band, the masses run from about 0.14 to 3.6 or more, so one mass stands for them only roughly."]}, "run_times": {"this_property": ["r²SCAN DFPT Γ-point phonons, permittivity and Born charges with their ground state (8 atoms, 5×5×5 k-mesh, further k-points of its own for the field's response): 23 s on 16 vCPUs (AMD EPYC).", "r²SCAN single point with band energies (8 atoms, 54 k-points, bands at 49 k-points): 13 s on 4 vCPUs (AMD EPYC).", "Together these used 7.0 vCPU-minutes."]}}